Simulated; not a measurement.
{"film": "amorphous In–Zn oxide (In:Zn = 1:1)", "defect": "an oxygen vacancy", "method": "Plane-wave PAW DFT in VASP 6.6.1, with the potentials In_d, Ga_d_GW, Zn, O and H, at 450 eV, in a periodic amorphous cell of about 72 metal atoms, made self-consistent at the one k-point (¼, ¼, ¼). Each run begins with a rough one in PBEsol, which in a charged cell gives a BRMIX warning, as it starts from neutral atoms. Every run is a single point at a structure that r²SCAN relaxed in our DFT code, in a cell that a learned potential had quenched. A defect's structure is a minimum from a search about one site. It needn't be the lowest there, nor its charge the stable one. The cell has one defect for about 100 O, and a uniform background cancels any charge. Its O are matched to the perfect film's by the least movement, which also names any vacant site, and a distance from the defect is from the nearest of that site and its H. The O K edge is the absorption of X-rays by one O's 1s electron, in the dipole approximation, as the mean of three polarisations. The cell is made self-consistent, without spin, with a whole 1s electron or half of one taken from that O and from the cell, in the meta-GGA r²SCAN or LAK. With that density held, the empty levels are found at four special k-points. A line's energy is its level, plus the cost in total energy of the whole hole in the same functional, plus one constant for each method, which puts crystalline ZnO's highest peak at 537.6 eV, the median of seven published spectra, which span 1.1 eV. Lines are Gaussians, 1 eV wide at half height, and there are no vibrations or excitations of a second electron. Everything is for 528 to 548 eV. The edge is where the cross-section first reaches 0.25 Mb, the mean energy is weighted by it, and a peak is a maximum that stands out by 3% of the highest. An initial-state shift is the depth of r²SCAN's 1s level with no hole, less the mean in the perfect cell. For that, the levels of the half of the atoms that lie furthest from the defect are aligned with the perfect cell's. The O is the hydroxyl's, or at a vacancy the one within 4 Å whose level the vacancy changes most, up or down. It's compared with the O at the same site of the perfect film. A film's spectrum would be the mean over all its O. In, Ga and Zn count as bonded to O within 2.65, 2.35 and 2.5 Å, and to H within 2.45, 2.2 and 2.25, and H to O within 1.3.", "film's_making": "The film is modelled by 7 cubic, periodic and stoichiometric cells of 162 atoms, with no surface and no hydrogen of their own. A learned potential cooled each from a melt, at 10 K/ps from 1,900 to 700 K, at no pressure. 5 more of this film's cells were dropped for beginning to crystallise. r²SCAN relaxed the cells to zero pressure, though a cube keeps a shear stress of about 1 GPa, and aged them: it put a vacancy (neutral, and +2) or a proton at each O, or a hydride beside each metal atom, relaxed, undid that and relaxed again, and kept any form that was over 0.04 eV lower with no O–O or metal–metal bond. A wider search can still find lower ones. A sputtered or ALD film isn't made so, and its structure may differ.", "known_errors": "At three sites in r²SCAN with a whole hole, a 3×3×3 mesh in place of the four k-points changed the cross-section by 1% on average, and moved the edge and peaks by at most 0.1 eV, though a faint peak can come or go. No larger cell was tried, and no second code has repeated a spectrum.", "lab_check": "Six measured peaks of crystalline β-Ga₂O₃, In₂O₃ and Mg(OH)₂ were compared with our nearest ones. On the scale that we had fixed beforehand, from the highest peaks of ZnO and MgO, r²SCAN's with a whole hole were 1.0 eV off on average, or 30% of the peaks' spacing, which misses our bar of 15%. That matched different peaks of MgO, so after seeing the spectra we set the scale here on ZnO alone. On it the miss is 0.5 eV (15%) with a whole hole in either functional, which is no fresh test. Half a hole does as well on the oxides, but gives no separate first peak in the hydroxide. The heights weren't checked, and we found no measured spectrum of a film like these or of a defect.", "series": "O K edges: oxygen vacancies in amorphous In–Zn oxide (In:Zn = 1:1)", "cell": {"name": "cell 2, site 108", "atoms_with_no_defect": "In36 Zn36 O90", "side_Å": 12.77, "film's_density_g/cm³": 6.32}, "charge": "0", "metals_about_the_vacant_site_in_the_perfect_film": "In3", "atoms_within_4_Å_of_the_defect_or_described_below,_by_their_numbers_in_this_cell,_xyz_in_Å": "the vacant site: 0.00 0.00 0.00; In 29: 0.11 0.20 1.75; In 16: -1.59 0.99 -0.37; In 18: 1.56 -1.38 -1.70; O 98: -2.02 -1.10 -1.47; O 118: 1.91 0.77 -1.80; O 153: 2.15 1.11 1.61; O 90: 2.56 -1.43 0.14; Zn 42: 2.28 1.93 -0.22; O 115: -0.72 2.37 -1.80; O 107: -1.63 -2.41 1.35; Zn 53: 0.35 1.26 -3.05; O 94: 0.57 -1.48 3.00; O 73: 0.23 -0.77 -3.29; O 160: 0.40 -3.17 -1.35; Zn 44: 1.97 -2.33 1.70; In 10: -1.72 -3.05 -0.72; O 72: -0.25 1.68 3.17; O 106: 1.21 3.45 0.54; O 151: -2.59 2.62 0.86; O 99: -3.68 0.86 -0.83; Zn 49: -1.75 -0.84 -3.41", "O": "atom 118", "is": "the most changed O within 4 Å", "neighbours_(and_how_many_O_each_metal_has)": "Zn at 1.98 Å (4 O), Zn at 2.00 Å (4 O), Zn at 2.06 Å (4 O), In at 2.17 Å (5 O)", "from_the_defect_Å": 2.73, "in_the_perfect_film": "Zn at 1.96 Å (5 O), Zn at 1.97 Å (4 O), Zn at 2.04 Å (4 O), In at 2.17 Å (6 O)", "moved_from_there_Å": 0.14, "initial-state_shift_in_r²SCAN_eV": 0.22, "of_which_the_change_from_the_perfect_film_eV": 0.25, "absorption_in_the_perfect_film": {"cross-section_in_Mb_at_every_0.5_eV_from_528_eV": {"r²SCAN, whole hole": "0.00 0.00 0.00 0.00 0.00 0.02 0.06 0.14 0.25 0.39 0.55 0.69 0.88 1.17 1.22 1.02 0.85 0.73 0.62 0.56 0.63 0.76 0.81 0.73 0.58 0.45 0.37 0.35 0.35 0.38 0.39 0.39 0.37 0.36 0.40 0.43 0.41 0.38 0.37 0.36 0.39", "r²SCAN, half a hole": "0.00 0.00 0.00 0.01 0.02 0.06 0.12 0.20 0.29 0.40 0.51 0.61 0.82 1.06 1.14 1.15 1.16 1.02 0.80 0.69 0.76 0.89 0.96 0.90 0.77 0.62 0.51 0.46 0.46 0.47 0.48 0.45 0.42 0.44 0.48 0.49 0.46 0.42 0.41 0.43 0.48", "LAK, whole hole": "0.00 0.00 0.00 0.00 0.00 0.02 0.07 0.15 0.26 0.40 0.55 0.69 0.90 1.18 1.19 0.97 0.80 0.68 0.58 0.53 0.60 0.73 0.78 0.70 0.55 0.44 0.36 0.34 0.33 0.36 0.37 0.38 0.37 0.36 0.40 0.42 0.41 0.38 0.36 0.35 0.38"}, "peaks_in_eV_(and_Mb)": {"r²SCAN, whole hole": "534.8 (1.25), 538.9 (0.81), 545.5 (0.43)", "r²SCAN, half a hole": "535.8 (1.17), 539.0 (0.96), 545.3 (0.49)", "LAK, whole hole": "534.7 (1.23), 538.9 (0.78), 545.5 (0.42)"}, "edge_eV": {"r²SCAN, whole hole": 532.0, "r²SCAN, half a hole": 531.78, "LAK, whole hole": 531.95}, "mean_energy_eV": {"r²SCAN, whole hole": 538.62, "r²SCAN, half a hole": 538.81, "LAK, whole hole": 538.58}}, "absorption_with_the_defect": {"cross-section_in_Mb_at_every_0.5_eV_from_528_eV": {"r²SCAN, whole hole": "0.00 0.00 0.00 0.00 0.00 0.02 0.08 0.18 0.31 0.49 0.76 0.94 0.91 0.92 1.01 0.98 0.87 0.75 0.63 0.58 0.62 0.69 0.69 0.63 0.54 0.46 0.39 0.36 0.36 0.39 0.42 0.39 0.34 0.32 0.35 0.39 0.41 0.42 0.43 0.42 0.39", "r²SCAN, half a hole": "0.00 0.00 0.00 0.00 0.02 0.07 0.14 0.24 0.36 0.55 0.71 0.76 0.83 0.99 1.07 1.10 1.16 1.03 0.81 0.70 0.75 0.82 0.85 0.79 0.69 0.59 0.52 0.48 0.48 0.51 0.49 0.43 0.38 0.39 0.43 0.46 0.47 0.48 0.47 0.44 0.45", "LAK, whole hole": "0.00 0.00 0.00 0.00 0.00 0.03 0.08 0.19 0.33 0.52 0.79 0.92 0.87 0.89 1.01 0.98 0.83 0.69 0.59 0.56 0.60 0.67 0.67 0.61 0.52 0.44 0.37 0.35 0.34 0.37 0.40 0.38 0.33 0.31 0.35 0.40 0.41 0.41 0.42 0.40 0.38"}, "peaks_in_eV_(and_Mb)": {"r²SCAN, whole hole": "533.6 (0.94), 535.1 (1.02), 538.7 (0.70), 543.0 (0.42), 547.0 (0.43)", "r²SCAN, half a hole": "536.0 (1.16), 538.9 (0.85), 542.6 (0.51), 546.5 (0.48)", "LAK, whole hole": "533.5 (0.92), 535.2 (1.02), 538.7 (0.68), 543.0 (0.40), 547.0 (0.42)"}, "edge_eV": {"r²SCAN, whole hole": 531.79, "r²SCAN, half a hole": 531.55, "LAK, whole hole": 531.74}, "mean_energy_eV": {"r²SCAN, whole hole": 538.53, "r²SCAN, half a hole": 538.66, "LAK, whole hole": 538.49}}, "change_from_the_perfect_film_eV": {"edge": {"r²SCAN, whole hole": -0.21, "r²SCAN, half a hole": -0.24, "LAK, whole hole": -0.21}, "mean energy": {"r²SCAN, whole hole": -0.09, "r²SCAN, half a hole": -0.15, "LAK, whole hole": -0.1}}, "run_times": ["r²SCAN ground state, with core levels and field gradients, in VASP, 2 runs (161 to 162 atoms): 760 to 1,083 s each on 16 vCPUs (AMD EPYC).", "r²SCAN single point with a core hole, and its absorption at that density, in VASP, 2 runs (161 to 162 atoms): 1,803 to 2,505 s each on 16 vCPUs (AMD EPYC).", "r²SCAN single point with half a core hole, and its absorption at that density, in VASP, 2 runs (161 to 162 atoms): 1,363 to 2,055 s each on 16 vCPUs (AMD EPYC).", "LAK single point with a core hole, and its absorption at that density, in VASP, 2 runs (161 to 162 atoms): 2,188 to 2,338 s each on 16 vCPUs (AMD EPYC).", "LAK ground state, with core levels and field gradients, in VASP, 2 runs (161 to 162 atoms): 742 to 868 s each on 16 vCPUs (AMD EPYC)."]}